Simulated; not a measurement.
{"formula": "AgIn3P2Se2", "space_group": "P-4m2", "property": "Seebeck coefficient against doping and temperature", "of": {"carriers": "holes"}, "method": {"name": "Boltzmann equation at a constant relaxation time, on r²SCAN's bands with spin–orbit coupling and without rVV10", "program": "The DFT code and BoltzTraP2 26.3.1", "known_error": "In our tests on 18 doped crystals with gaps under 1 eV in r²SCAN, it missed 76 measured coefficients by 24 μV/K in the median, and nine in ten by under 100. Our checks add no k-points between the lines that a note describes, so a value can occasionally be off by several times what they show, above all where many bands cross near an edge, as in a supercell."}, "notes": ["The undoped values hang on the gap, and the coefficient above all on the assumption that electrons and holes have the same relaxation time. At 300 K they hold only for a perfect crystal, since a real one's defects can outnumber so few carriers.", "Each mass is that of one parabolic band with as many holes and the same conductivity or Seebeck coefficient. Those are of the holes alone, and count the undoped crystal's own among them.", "The values without an axis are for grains of all orientations side by side.", "While one sign of carrier conducts, the coefficient depends on how the relaxation time changes with energy, and not on its length. The second set of values has scattering in proportion to the density of states, which in doped crystals missed measurements by more, nearly always falling short, and sometimes had the wrong sign.", "Doping only moves the Fermi level in the static crystal's bands, which is crude at 10²¹ per cm³. Phonon drag and polarons are left out, and whether the crystal can be so doped or so heated isn't calculated.", "The remaining notes are on the crystal's structure and ground state.", "r²SCAN+rVV10 puts Cu's and Ag's filled d levels too high, so such a compound's gap is typically 0.6 to 1.1 eV too narrow, and can close."], "caution": "Some of these results are doubtful; see the notes after them.", "structure": {"cell": {"a": 4.175, "c": 12.172}, "sites": [["Ag", "1a", 0, 0, 0], ["In", "1d", 0, 0, 0.5], ["In", "2f", 0.5, 0.5, 0.2597], ["P", "2g", 0, 0.5, 0.3795], ["Se", "2g", 0, 0.5, 0.8686]], "relaxed_in": "r²SCAN+rVV10", "starting_structure": "a calculated one, made by putting other elements into a structure from the Materials Project or the Crystallography Open Database and relaxing it with the learned potential PET-OMat"}, "values": {"net_doping_per_cm3": [1e+18, 1e+19, 1e+20, 1e+21], "seebeck_coefficient_microvolt_per_K": {"300 K": [545, 353, 183, 78], "600 K": [325, 473, 288, 125], "900 K": [-156, 291, 334, 153]}, "seebeck_coefficient_with_scattering_by_density_of_states_microvolt_per_K": {"300 K": [386, 204, 85, 48], "600 K": [-435, 65, 181, 100], "900 K": [-218, -313, 36, 134]}, "seebeck_coefficient_by_axis_microvolt_per_K": {"a": {"300 K": [551, 359, 192, 83], "600 K": [378, 484, 297, 129], "900 K": [-123, 336, 341, 155]}, "c": {"300 K": [522, 327, 146, 15], "600 K": [92, 408, 226, 73], "900 K": [-246, 44, 277, 123]}}, "conductivity_over_relaxation_time_1e18_per_ohm_m_s": {"300 K": [0.037, 0.36, 3.3, 24], "600 K": [0.042, 0.28, 2.7, 23], "900 K": [0.4, 0.35, 2.5, 22]}, "conductivity_over_relaxation_time_by_axis_1e18_per_ohm_m_s": {"a": {"300 K": [0.044, 0.43, 4.1, 33], "600 K": [0.051, 0.37, 3.6, 32], "900 K": [0.44, 0.44, 3.3, 31]}, "c": {"300 K": [0.022, 0.22, 1.9, 5.8], "600 K": [0.023, 0.12, 1.1, 5.4], "900 K": [0.33, 0.16, 0.76, 5.0]}}, "undoped_seebeck_coefficient_microvolt_per_K": {"300 K": -597, "600 K": -288, "900 K": -188}, "undoped_seebeck_coefficient_with_scattering_by_density_of_states_microvolt_per_K": {"300 K": -715, "600 K": -323, "900 K": -198}, "undoped_seebeck_coefficient_by_axis_microvolt_per_K": {"a": {"300 K": -577, "600 K": -266, "900 K": -165}, "c": {"300 K": -649, "600 K": -344, "900 K": -247}}, "undoped_conductivity_over_relaxation_time_1e18_per_ohm_m_s": {"300 K": 0.00027, "600 K": 0.066, "900 K": 0.49}, "undoped_conductivity_over_relaxation_time_by_axis_1e18_per_ohm_m_s": {"a": {"300 K": 0.0003, "600 K": 0.071, "900 K": 0.53}, "c": {"300 K": 0.00023, "600 K": 0.055, "900 K": 0.41}}, "undoped_carriers_of_each_sign_per_cm3": {"300 K": 690000000000000.0, "600 K": 2e+17, "900 K": 1.8e+18}, "fermi_level_below_the_valence_band_top_eV": {"300 K": [-0.08, -0.02, 0.06, 0.18], "600 K": [-0.25, -0.13, 0.0, 0.16], "900 K": [-0.38, -0.26, -0.08, 0.14]}, "conductivity_mass_in_electron_masses": {"300 K": [0.77, 0.78, 0.84, 1.2], "600 K": [0.99, 0.99, 1.0, 1.2], "900 K": [1.1, 1.1, 1.2, 1.3]}, "seebeck_mass_in_electron_masses": {"300 K": [1.5, 1.5, 1.8, 2.7], "600 K": [2.1, 2.1, 2.1, 2.4], "900 K": [2.1, 2.1, 2.1, 2.1]}, "highest_power_factor_over_relaxation_time_1e10_W_per_m_K2_s": {"300 K": 14, "600 K": 37, "900 K": 52}, "doping_at_that_power_factor_per_cm3": {"300 K": 1e+21, "600 K": 7e+20, "900 K": 8e+20}, "seebeck_coefficient_at_that_power_factor_microvolt_per_K": {"300 K": 79, "600 K": 145, "900 K": 168}, "with_a_coefficient_of_at_least_100_microvolt_per_K": {"highest_power_factor_over_relaxation_time_1e10_W_per_m_K2_s": {"300 K": 14}, "doping_at_that_power_factor_per_cm3": {"300 K": 5e+20}, "seebeck_coefficient_at_that_power_factor_microvolt_per_K": {"300 K": 101}}, "gap_of_these_bands_eV": 0.44}, "ground_state": {"method": "r²SCAN+rVV10", "program": "dft", "energy_above_hull_meV_per_atom": 12, "magnetic_order": "none"}, "notes_on_the_results": {"notes": ["The undoped crystal's own electrons and holes change the coefficient by 10 μV/K or more up to 10¹⁸ per cm³ at 600 K and up to 10¹⁹ at 900 K, and the second set's often at heavier doping and lower temperature too. Those values, of which some even have their sign reversed, hang on the gap, and on giving electrons and holes the same relaxation time. r²SCAN usually makes a gap too narrow. HSE06 gives these bands a gap of 0.92 eV.", "The bands have a gap of 0.44 eV, against a gap of 0.47 eV without spin–orbit coupling.", "The sums count the calculated bands' states within 1.2 eV of the band edges, with BoltzTraP2's limit on the Fermi function's argument (fd._FD_XMAX) set to 60. For the second set, our script finds the mean squared velocity at each energy in bins of 0.005 meV, on up to eight randomly shifted k-meshes.", "BoltzTraP2 interpolated the bands from 353 k-points that symmetry leaves distinct, and misses further points near the edges by about 1 meV. The crystal's lattice planes lie up to 12.2 Å apart, so each k-point near a band edge was put on a line of 12 across the zone, at right angles to those planes. As a check, the sums were repeated with lines of half as many, and with a Fourier series that is smoother from one line to the next, each time with other random shifts. That changes the given tables of Seebeck coefficients and conductivities by 4% or less, with a coefficient's size taken as at least 86 μV/K and at most 500.", "The highest power factor is sought among the dopings of 10¹⁷ to 10²¹ per cm³ that give the coefficient the carriers' own sign, and leave the Fermi level within 0.5 eV of the gap. At 300 K its coefficient is under 100 μV/K in size, so the carriers' own conduction of heat would leave a poor thermoelectric."]}, "run_times": {"this_property": ["r²SCAN single point, 2 runs (8 atoms): 8 s (50 k-points) and 14 s (243 k-points) on 4 vCPUs (AMD EPYC).", "r²SCAN single point with band energies, 2 runs (8 atoms, 128 k-points): 12 s (bands at 3 k-points) and 20 s (bands at 78 k-points) on 4 vCPUs (AMD EPYC).", "r²SCAN+SOC single point with band energies, 4 runs (8 atoms, 100 k-points): from 18 s (bands at 17 k-points) to 33 s (bands at 90 k-points) on 16 vCPUs (AMD EPYC), summing to 99 s.", "r²SCAN+SOC single point with band energies (8 atoms, 100 k-points, bands at 180 k-points): 2.4 min on 4 vCPUs (Intel Xeon).", "BoltzTraP2, band interpolation and Boltzmann transport, 3 runs (8 atoms, 12 bands): from 26 s (287 irreducible k-points) to 34 s (353 irreducible k-points) on 4 vCPUs (AMD EPYC), summing to 87 s.", "Together these used 45 vCPU-minutes."]}}